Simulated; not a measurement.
{"formula": "Mn4Al11", "space_group": "P-1", "property": "surface energy and work function", "of": {"face": "(0 1 0)", "terminations": ["Al, with Al at 0.40 Å beneath it as cut", "Mn, with Al at 0.23 Å beneath it as cut"]}, "method": {"name": "r²SCAN on a slab", "program": "dft", "known_error": "In our r²SCAN tests on four faces of Fe and Ni, work functions were 0.25 to 1.0 eV too low, and Fe's mean surface energy matched measurement; other magnets' are untested."}, "notes": ["The slab was started in the crystal's magnetic order, and no other was tried at the face.", "The surface stress is rough: in our test on one face of a metal, it went from 0.8 to 1.9 N/m with the mesh and the thickness.", "The moments are sizes, for each element's outermost atoms, however deep those lie. Each is within a sphere whose radius is about 0.4 of its atom's shortest bond, so a change in that bond at the face changes the value by that alone.", "The cut breaks 31.8 Al–Al (2.62 to 3.16 Å) and 22.7 Mn–Al (2.53 to 2.75 Å) bonds per nm², for the two new faces together.", "The slab's two sides differ, so its energy and stress are their means, and any pair of numbers is in the order of the terminations.", "The slab is bare and stoichiometric. A learned potential (PET-OMat) chose its cut and starting positions, from which r²SCAN relaxed it, with its middle held. A reconstruction may have been missed, and no other thickness was tried.", "The remaining notes are on the crystal's structure and ground state.", "r²SCAN can give a metal moments that are too large, or that the real one lacks, and can choose the wrong order."], "caution": "Some of these results are doubtful; see the notes after them.", "values": {"mean_surface_energy_J_per_m2": 1.65, "work_function_eV": [4.37, 4.12], "mean_tensile_surface_stress_averaged_over_directions_N_per_m": 0.6, "outer_atoms_move_out_from_slab_middle_A": [{"Al": -0.24}, {"Mn": 0.05}], "moment_within_spheres_of_topmost_atoms_μB": [{"Mn": 2.95}, {"Mn": 3.76}], "their_moment_within_spheres_in_the_crystal_μB": [{"Mn": 1.67}, {"Mn": 1.67}]}, "structure": {"cell": {"a": 5.006, "b": 5.099, "c": 8.804, "alpha": 74.71, "beta": 87.98, "gamma": 79.9}, "sites": [["Mn", "2i", 0.3235, 0.8636, 0.5968], ["Mn", "2i", 0.3372, 0.6108, 0.1287], ["Al", "1a", 0, 0, 0], ["Al", "2i", 0.0659, 0.8442, 0.3179], ["Al", "2i", 0.154, 0.541, 0.8735], ["Al", "2i", 0.1602, 0.3003, 0.3778], ["Al", "2i", 0.4142, 0.3419, 0.6314], ["Al", "2i", 0.4764, 0.1054, 0.1274]], "relaxed_in": "r²SCAN", "starting_structure": "a measured one from the Crystallography Open Database", "slab": {"atoms": 45, "thickness_A": 14.5, "surface_cell": {"a": 5.01, "b": 8.8, "gamma": 92.0}}}, "ground_state": {"method": "r²SCAN", "program": "dft", "energy_above_hull_meV_per_atom": 9, "magnetic_order": "ferrimagnetic"}, "notes_on_the_results": {"notes": ["Another cut of this face gives 1.64 J/m².", "Another cut of this face, which the learned potential puts about as low or lower, wasn't calculated to the end or failed a check."]}, "run_times": {"this_property": ["The learned potential PET-OMat, first guess at the structure, which DFT may not use (15 atoms): 10 s on 4 vCPUs (Intel Xeon).", "The learned potential PET-OMat, screening and relaxations of candidate slabs, 4 runs (at most 96 atoms): from 58 s (1 face) to 8.1 min (15 faces) on 16 vCPUs, summing to 13 min.", "r²SCAN relaxation in a fixed cell, 6 runs (spin-polarised, cell with vacuum): from 16 min (45 atoms, 40 k-points, 6 steps) to 48 min (90 atoms, 20 k-points, 10 steps) on 16 vCPUs, summing to 3.2 h.", "r²SCAN single point, 9 runs (spin-polarised): from 1.9 min (15 atoms, 1,078 k-points) to 22 min (45 atoms, 77 k-points, cell with vacuum) on 16 vCPUs, summing to 69 min.", "r²SCAN single point, 2 runs (90 atoms, 42 k-points, spin-polarised, cell with vacuum): 6.8 to 8.0 min each on 32 vCPUs (AMD EPYC).", "Together these used 81 vCPU-hours.", "These runs were for 6 cuts of its faces together."]}}